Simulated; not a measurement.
{"material": "amorphous SiO₂/largely crystalline HfO₂ with an oxide layer of 50% Mg and 50% Sr, at 10.9×10¹⁴ cations/cm²", "family": "thinner and thicker dipole layers between amorphous silica and largely crystalline hafnia", "design": {"dopant": "Mg", "codopant": "Sr", "share": 50, "cations": 12}, "added_cations_1e14_per_cm2": {"Mg": 5.44, "Sr": 5.44}, "method": "Learned potentials made this structure. NEP89 quenched the two films, and PET-MAD relaxed them, and then, with every mass set to 25 u, melted the middle of the stack at 5000 K, held it at 3200 K for 4.5 ps, cooled it to 1400 K in 9 ps and then to 100 K, and relaxed it. r²SCAN at 500 eV (PAW, Γ point, dipole correction) then relaxed it for up to 12 steps, towards 0.12 eV/Å. Atoms tagged 0 stayed where the potentials put them, and those tagged 2 moved as one body. The undoped stacks' and crystalline oxides' values were calculated beforehand in the DFT code, with the same PAW files. A threshold shift is the vacuum step of a blank, which is the same stack with a layer of HfO₂, less this stack's. The blank's layer has as many cations as this one. What HSE06 adds to the blank is taken from a blank with eight. No cell was tested for whether bonds still join the silica to the hafnia.", "check_against_measurements": "At this dose the method failed its check. With La, Al and Y, mean shifts from the blank were 0.37 V off, where predicting no shift gives 0.29, though the three came out in the measured order. From the stack with no layer, which wasn't the check's zero, they were 0.20 V off. The measured values were interpolated or scaled from other doses, and the other elements and quantities are unchecked at this one. Measured with Mg alone, in other stacks: −0.2 V (Ritzenthaler et al., ICICDT 2015) and −0.5 V (Sato et al., VLSI Symposium 2008), both at unknown doses. Measured with Sr alone, in other stacks: the most negative of five caps of unknown dose (Kirsch et al., Applied Physics Letters, 2008), whose shifts were 0.25 to 0.6 V in size (Sivasubramani et al., VLSI Symposium 2007).", "limits": "There is no silicon channel, gate metal or fixed charge, and the layer was put at the interface by hand. The potentials have no explicit long-range electrostatics. PET-MAD's energies favour large dipoles more than r²SCAN's do, so it probably exaggerates differences between layers. The slab's free faces can set its gap. The melt's height is fixed by an assumed volume for each oxide, which the added thickness mostly repeats.", "note": "This is one small glass. Its step scatters from glass to glass by 0.6 to 1.2 V, depending on the layer, so only the mean of many is a prediction. A state's shares are as the DFT code divides it among the atoms, and another division would give other shares.", "zero_of_the_shifts": "The blank only adds HfO₂ to HfO₂, which should shift nothing, yet its vacuum step lies 0.41 ± 0.05 V from that of the stack with no layer, for an unknown cause. So the zero of these shifts is unsure by about that much, and those from the blank were mostly more negative than the measured ones.", "threshold_shift_of_all_cells_V": {"mean": -1.234, "standard_error": 0.091, "cells": 128, "mean_from_the_stack_with_no_layer": -0.824}, "r2SCAN": {"vacuum_step_hafnia_less_silica_eV": 0.465, "slab_gap_eV": 2.959, "highest_filled_state_shares": {"O": 0.95, "Si": 0.0, "Hf": 0.04, "Sr": 0.0, "Mg": 0.01}, "lowest_empty_state_shares": {"O": 0.56, "Si": 0.42, "Hf": 0.0, "Sr": 0.01, "Mg": 0.01}, "threshold_shift_V": -2.182, "largest_force_left_eV_per_angstrom": 0.107, "dopants": {"Mg": {"effective_coordination_number": 3.98, "oxygen_bond_angstrom": 2.001, "share_of_its_oxygens_on_Si": 0.48, "share_of_its_oxygens_on_Hf": 0.57}, "Sr": {"effective_coordination_number": 5.09, "oxygen_bond_angstrom": 2.544, "share_of_its_oxygens_on_Si": 0.46, "share_of_its_oxygens_on_Hf": 0.61}}, "Si_O_Si_bridges": 41, "oxygens_on_one_Si": 14, "O_O_bonds": 0}, "structure_from_the_learned_potentials": {"cell_angstrom": [10.5, 10.5, 30.0], "elements": "O O Si O O O O O O Si Si Si Si O O Si O Si O O O Si Si O O Si O O Si O O O O Si O Si Si O O Si O O O O O O O O Si O O O Si O O O O Si Si Si Si O Si Si O O O O O Si O O Hf O O Hf O Hf Hf O O O Hf Hf O O Hf O Hf O Hf O O O Hf O Hf O O O O O Hf O O O O O O O O O O O O O O O O Hf O O Hf Hf O O O Hf O O Hf Hf O O O Hf O O Hf Hf O Hf Hf Hf O O O Sr O O O Sr Sr O Mg O Mg O Mg Sr Mg O Sr Mg Mg Sr O O", "tags": "110010010100100011101110111010101001111001101001011001010110000100111010212121212121211122222212111112212222111211112111111211222211222212212122111111111111111111111111", "positions_angstrom": [[1.61, 5.543, 13.619], [4.573, 8.68, 10.108], [0.344, 5.976, 6.384], [9.718, 9.804, 5.573], [10.238, 6.372, 11.817], [4.152, 6.838, 8.071], [7.251, 0.693, 5.457], [10.213, 7.532, 17.032], [0.529, 8.757, 7.692], [4.693, 9.831, 11.364], [0.458, 9.596, 9.064], [3.5, 6.407, 6.644], [8.947, 7.159, 12.589], [6.832, 5.11, 6.934], [0.654, 3.058, 8.116], [5.507, 4.121, 6.803], [7.151, 10.122, 9.938], [8.482, 9.759, 10.832], [7.291, 5.147, 9.358], [6.113, 8.684, 8.077], [2.612, 2.799, 9.538], [5.806, 4.29, 9.62], [1.32, 6.03, 12.09], [4.323, 5.068, 6.188], [0.66, 9.208, 12.635], [1.865, 8.914, 11.676], [4.115, 6.022, 14.228], [5.189, 3.599, 8.311], [1.119, 2.069, 9.331], [5.562, 2.706, 5.931], [8.368, 8.534, 11.88], [8.28, 10.356, 7.661], [4.961, 0.869, 10.853], [6.818, 10.139, 8.344], [4.544, 0.043, 5.541], [3.126, 3.91, 10.602], [2.591, 6.319, 14.767], [3.206, 9.759, 12.014], [9.569, 9.262, 9.773], [5.759, 1.071, 6.094], [3.595, 9.379, 7.692], [4.417, 4.963, 10.232], [6.276, 3.278, 10.812], [9.48, 6.137, 7.314], [1.897, 4.796, 11.154], [8.721, 3.647, 7.665], [3.735, 7.748, 5.682], [1.621, 9.143, 10.07], [0.486, 8.895, 6.058], [0.67, 1.844, 10.873], [9.35, 7.477, 14.106], [1.92, 6.02, 6.862], [4.563, 8.34, 8.496], [9.122, 3.23, 11.234], [1.916, 9.595, 5.613], [7.676, 6.149, 12.381], [0.292, 7.362, 5.488], [2.55, 1.599, 16.351], [5.312, 2.191, 11.731], [8.717, 0.44, 6.189], [3.476, 9.358, 6.063], [0.119, 4.393, 5.906], [10.071, 3.192, 6.9], [9.812, 1.947, 11.806], [9.642, 1.796, 6.188], [0.574, 0.648, 8.688], [2.298, 7.291, 11.771], [3.867, 3.054, 11.788], [5.837, 1.992, 13.191], [8.234, 5.179, 7.802], [5.74, 9.335, 12.458], [5.866, 0.78, 7.69], [6.602, 5.907, 23.016], [10.03, 5.499, 20.871], [4.854, 7.021, 22.725], [6.692, 8.77, 17.954], [6.601, 4.534, 24.488], [4.984, 6.903, 19.941], [1.355, 3.244, 24.116], [8.347, 0.145, 18.693], [3.104, 4.535, 24.487], [6.737, 0.46, 20.902], [8.354, 8.494, 24.112], [10.328, 1.812, 15.335], [1.356, 9.749, 22.529], [8.42, 8.182, 18.829], [8.304, 3.73, 16.936], [7.586, 8.772, 16.205], [3.102, 5.907, 23.014], [3.103, 9.784, 24.488], [10.104, 0.661, 23.012], [10.103, 4.537, 24.489], [3.104, 2.094, 24.543], [6.604, 7.344, 24.541], [1.487, 9.025, 20.434], [1.355, 4.498, 22.532], [8.157, 4.583, 20.335], [5.687, 10.461, 18.32], [2.522, 5.382, 16.088], [2.917, 0.306, 20.893], [1.226, 2.142, 17.16], [8.352, 4.499, 22.533], [8.354, 3.243, 24.116], [10.034, 0.376, 20.944], [10.104, 2.096, 24.54], [3.103, 7.343, 24.539], [4.854, 1.772, 22.726], [10.104, 7.347, 24.54], [10.104, 3.808, 16.033], [6.67, 3.227, 20.614], [8.83, 0.601, 11.661], [8.352, 9.748, 22.528], [3.724, 2.772, 16.423], [10.081, 8.214, 20.652], [0.92, 9.769, 18.727], [3.601, 8.553, 19.91], [8.353, 7.023, 22.724], [3.368, 5.906, 20.959], [6.217, 8.572, 20.142], [4.592, 3.664, 20.478], [4.833, 4.98, 19.076], [6.614, 5.905, 20.885], [7.09, 1.735, 19.218], [6.603, 0.658, 23.015], [3.264, 0.316, 16.982], [2.585, 3.423, 20.244], [10.103, 9.787, 24.482], [1.355, 8.494, 24.112], [4.853, 9.745, 22.531], [1.355, 1.775, 22.725], [8.564, 9.553, 20.448], [1.553, 5.152, 20.353], [4.854, 4.496, 22.53], [6.604, 2.094, 24.542], [6.604, 9.785, 24.487], [4.854, 8.491, 24.114], [0.688, 4.879, 18.624], [8.353, 1.775, 22.724], [3.103, 0.658, 23.016], [9.994, 6.828, 18.883], [1.353, 7.024, 22.723], [4.804, 10.229, 20.296], [10.103, 5.909, 23.016], [4.854, 3.243, 24.114], [8.465, 5.463, 18.566], [4.81, 1.834, 19.584], [2.114, 7.828, 14.996], [5.299, 6.996, 12.421], [1.5, 7.116, 19.505], [10.109, 1.972, 13.379], [7.495, 5.28, 16.045], [7.403, 0.214, 14.169], [2.547, 8.467, 17.35], [10.25, 10.299, 15.652], [0.404, 8.779, 14.511], [8.363, 1.958, 15.793], [9.631, 9.524, 17.367], [5.24, 7.366, 17.926], [8.039, 4.642, 11.3], [3.309, 3.436, 14.101], [1.235, 4.228, 16.949], [6.472, 2.757, 17.568], [5.113, 5.086, 16.71], [8.569, 6.985, 15.855], [4.8, 1.565, 17.562], [0.92, 1.729, 19.534], [8.737, 2.96, 19.069], [1.967, 1.626, 14.837]]}, "structure_after_r2SCAN": {"cell_angstrom": [10.5, 10.5, 30.0], "elements": "O O Si O O O O O O Si Si Si Si O O Si O Si O O O Si Si O O Si O O Si O O O O Si O Si Si O O Si O O O O O O O O Si O O O Si O O O O Si Si Si Si O Si Si O O O O O Si O O Hf O O Hf O Hf Hf O O O Hf Hf O O Hf O Hf O Hf O O O Hf O Hf O O O O O Hf O O O O O O O O O O O O O O O O Hf O O Hf Hf O O O Hf O O Hf Hf O O O Hf O O Hf Hf O Hf Hf Hf O O O Sr O O O Sr Sr O Mg O Mg O Mg Sr Mg O Sr Mg Mg Sr O O", "tags": "110010010100100011101110111010101001111001101001011001010110000100111010212121212121211122222212111112212222111211112111111211222211222212212122111111111111111111111111", "positions_angstrom": [[1.482, 5.47, 13.471], [4.554, 8.684, 10.099], [0.344, 5.976, 6.384], [9.718, 9.804, 5.573], [10.164, 6.328, 11.679], [4.152, 6.838, 8.071], [7.251, 0.693, 5.457], [9.945, 7.507, 16.856], [0.529, 8.757, 7.692], [4.642, 9.822, 11.366], [0.458, 9.596, 9.064], [3.5, 6.407, 6.644], [8.857, 7.058, 12.465], [6.832, 5.11, 6.934], [0.654, 3.058, 8.116], [5.507, 4.121, 6.803], [7.144, 10.138, 9.93], [8.474, 9.701, 10.796], [7.286, 5.124, 9.346], [6.113, 8.684, 8.077], [2.631, 2.789, 9.463], [5.802, 4.302, 9.617], [1.246, 6.01, 11.959], [4.323, 5.068, 6.188], [0.567, 9.188, 12.55], [1.818, 8.901, 11.655], [3.949, 5.975, 14.148], [5.189, 3.599, 8.311], [1.129, 2.067, 9.326], [5.562, 2.706, 5.931], [8.256, 8.402, 11.724], [8.28, 10.356, 7.661], [4.904, 0.864, 10.852], [6.818, 10.139, 8.344], [4.544, 0.043, 5.541], [3.101, 3.942, 10.505], [2.412, 6.263, 14.65], [3.158, 9.74, 12.019], [9.558, 9.222, 9.722], [5.759, 1.071, 6.094], [3.595, 9.379, 7.692], [4.402, 4.989, 10.184], [6.212, 3.28, 10.831], [9.48, 6.137, 7.314], [1.836, 4.821, 10.976], [8.721, 3.647, 7.665], [3.735, 7.748, 5.682], [1.634, 9.149, 10.042], [0.486, 8.895, 6.058], [0.728, 1.842, 10.883], [9.218, 7.415, 13.979], [1.92, 6.02, 6.862], [4.563, 8.34, 8.496], [9.04, 3.038, 10.817], [1.916, 9.595, 5.613], [7.619, 6.006, 12.3], [0.292, 7.362, 5.488], [2.274, 1.503, 16.175], [5.211, 2.199, 11.728], [8.717, 0.44, 6.189], [3.476, 9.358, 6.063], [0.119, 4.393, 5.906], [10.071, 3.192, 6.9], [9.764, 1.92, 11.669], [9.642, 1.796, 6.188], [0.574, 0.648, 8.688], [2.227, 7.279, 11.71], [3.789, 3.086, 11.713], [5.645, 2.02, 13.218], [8.234, 5.179, 7.802], [5.689, 9.328, 12.457], [5.866, 0.78, 7.69], [6.297, 5.807, 22.818], [9.727, 5.422, 20.67], [4.548, 6.92, 22.526], [6.409, 8.696, 17.756], [6.295, 4.434, 24.29], [4.701, 6.828, 19.773], [1.049, 3.143, 23.918], [8.047, 0.018, 18.482], [2.799, 4.434, 24.288], [6.439, 0.386, 20.698], [8.048, 8.394, 23.913], [10.076, 1.809, 15.175], [1.05, 9.649, 22.331], [8.107, 8.058, 18.621], [8.052, 3.685, 16.784], [7.153, 8.622, 15.934], [2.796, 5.807, 22.815], [2.797, 9.684, 24.29], [9.798, 0.56, 22.814], [9.798, 4.437, 24.29], [2.798, 1.993, 24.344], [6.298, 7.243, 24.342], [1.202, 8.953, 20.254], [1.049, 4.398, 22.334], [7.863, 4.494, 20.153], [5.403, 10.39, 18.113], [2.293, 5.325, 15.961], [2.606, 0.232, 20.689], [0.938, 2.028, 16.98], [8.046, 4.398, 22.335], [8.048, 3.143, 23.917], [9.716, 0.281, 20.739], [9.798, 1.995, 24.342], [2.797, 7.243, 24.34], [4.548, 1.672, 22.527], [9.798, 7.246, 24.341], [9.863, 3.768, 15.887], [6.373, 3.15, 20.41], [8.894, 0.501, 11.645], [8.046, 9.648, 22.33], [3.416, 2.704, 16.286], [9.791, 8.14, 20.428], [0.681, 9.719, 18.533], [3.313, 8.48, 19.731], [8.047, 6.923, 22.526], [3.087, 5.822, 20.759], [5.931, 8.509, 19.947], [4.3, 3.592, 20.296], [4.561, 4.909, 18.894], [6.326, 5.825, 20.686], [6.817, 1.654, 19.034], [6.297, 0.558, 22.817], [3.01, 0.217, 16.764], [2.294, 3.37, 20.025], [9.797, 9.686, 24.283], [1.049, 8.394, 23.914], [4.547, 9.645, 22.332], [1.049, 1.675, 22.527], [8.245, 9.438, 20.259], [1.26, 5.09, 20.165], [4.549, 4.396, 22.332], [6.298, 1.993, 24.343], [6.298, 9.684, 24.288], [4.548, 8.391, 23.916], [0.389, 4.819, 18.439], [8.047, 1.674, 22.526], [2.797, 0.558, 22.818], [9.709, 6.747, 18.69], [1.047, 6.923, 22.525], [4.506, 10.167, 20.104], [9.797, 5.809, 22.818], [4.549, 3.142, 23.916], [8.182, 5.356, 18.365], [4.508, 1.758, 19.395], [1.923, 7.768, 14.863], [5.303, 6.967, 12.487], [1.215, 7.047, 19.315], [9.928, 2.212, 13.227], [7.256, 5.208, 15.835], [7.173, 0.086, 14.252], [2.384, 8.354, 17.236], [9.93, 10.269, 15.452], [0.214, 8.742, 14.407], [8.128, 1.908, 15.639], [9.509, 9.521, 17.269], [4.934, 7.302, 17.754], [7.995, 4.425, 11.334], [3.098, 3.363, 13.984], [1.011, 4.149, 16.807], [6.211, 2.694, 17.383], [4.888, 5.025, 16.56], [8.322, 6.932, 15.69], [4.52, 1.508, 17.391], [0.632, 1.661, 19.393], [8.474, 2.857, 18.911], [1.711, 1.557, 14.654]]}, "run_times": ["melt and quench of 2 cells with the learned potential PET-MAD, 64 runs (168 atoms): 3,238 to 5,884 s each on 4 vCPUs (AMD EPYC, Intel Xeon).", "r²SCAN relaxation, 128 runs (168 atoms): 125 to 979 s each on 16 vCPUs (AMD EPYC, Intel Xeon).", "HSE06 single point, 4 runs (168 atoms): 448 to 914 s each on 16 vCPUs (AMD EPYC, Intel Xeon)."]}